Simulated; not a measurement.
{"formula": "Ba2BN2Cl", "space_group": "R-3m", "property": "relaxed structure and formation energy", "method": {"name": "r²SCAN", "program": "dft", "known_error": "On compounds other than oxides and halides in our tests, it missed measured formation enthalpies by 0.06 eV per atom and volumes by 1.6% on average. Its competing phases and elements may have used any of our builds. Put on one zero, their energies agreed within 0.13 meV per atom in nine of ten, but about one magnetic run in fifty ended in another state."}, "notes": ["A learned potential took the relaxation's first steps, and DFT finished it. No distortion of lower symmetry was looked for, except any that an order of spins or orbitals brings, so the crystal may be unstable against one.", "The hull is built from a list of measured and predicted phases of these elements, in the same method. Most of those were relaxed by a learned potential and then loosely by DFT, which in a few left the potential's cell as it was.", "The formation energy is relative to bcc Ba, α-rhombohedral B, N₂ molecules and Cl₂ molecules.", "The gap in r²SCAN is typically 20 to 30% too narrow, by our tests."], "values": {"formation_energy_eV_per_atom": -1.684, "energy_above_hull_meV_per_atom": 0, "cohesive_energy_eV_per_atom": 5.21, "band_gap_eV": 2.64, "gap_is_direct": false, "least_direct_gap_eV": 3.3, "density_g_per_cm3": 3.96, "volume_Å3_per_atom": 24.4, "magnetic_order": "none", "dimensions_of_bonding": 3, "is_polar": false, "nearest_neighbours_Å": {"B–N": 1.34, "Ba–N": 2.67, "Ba–Cl": 3.36}, "neighbours": {"Ba": "3 N at 2.67 Å, 3 B at 3.36 Å and 3 Cl at 3.36 Å", "B": "2 N at 1.34 Å (180° apart)", "N": "1 B at 1.34 Å and 3 Ba at 2.67 Å", "Cl": "6 Ba at 3.36 Å"}, "lowest_mixture_of_other_formulas": [{"formula": "Ba3B2N4", "space_group": "P2_12_12_1", "share_of_atoms": 0.75, "formation_energy_eV_per_atom": -1.225, "structure_is_from": "the Materials Project"}, {"formula": "BaCl2", "space_group": "Fm-3m", "share_of_atoms": 0.25, "formation_energy_eV_per_atom": -2.951, "structure_is_from": "the Materials Project"}], "energy_above_that_mixture_meV_per_atom": -27}, "measured": ["Measured on Ba2(BN2)Cl (cubic): density 4.44 g/cm³ (173 K, calculated from X-ray cell)."], "structure": {"cell": {"a": 4.366, "c": 26.612}, "sites": [["Ba", "6c", 0, 0, 0.25], ["B", "3a", 0, 0, 0], ["N", "6c", 0, 0, 0.0504], ["Cl", "3b", 0, 0, 0.5]], "relaxed_in": "r²SCAN", "before_relaxation": {"source": "a calculated one from the Open Quantum Materials Database", "space_group": "R-3m", "cell": {"a": 4.355, "c": 26.893}, "sites": [["Ba", "6c", 0, 0, 0.2494], ["B", "3a", 0, 0, 0], ["N", "6c", 0, 0, 0.0502], ["Cl", "3b", 0, 0, 0.5]]}}, "notes_on_the_results": {"notes": ["Through its 3 N and 3 Cl, Ba shares edges with 9 Ba, and corners with 3 Ba (Ba–Cl–Ba 180°). That count leaves out B.", "The BaCl₂ in the mixture lies 4 meV per atom below its usual form, which is in space group Pnma (COD 1528836).", "Another structure of this formula, one from the Materials Project in space group I4_132, lies 10 meV per atom above the crystal.", "The relaxed crystal is itself among the listed phases, one from OQMD.", "No moments survive from a start with parallel spins.", "The band gap is indirect, from the zone-boundary point k = (0.5, 0, 0.5) to Γ. The least direct gap lies at Γ. Here k is in the reciprocal axes of the conventional cell."]}, "run_times": {"relaxation_and_ground_state": ["The learned potential PET-MAD, first guess at the structure, which DFT may not use (6 atoms): 8 s on 4 vCPUs (AMD EPYC).", "r²SCAN single point, 2 runs (6 atoms): 7 s (338 k-points) and 8 s (81 k-points, spin-polarised) on 4 vCPUs (Intel Xeon).", "r²SCAN relaxation (6 atoms, 81 k-points, 5 steps): 9 s on 4 vCPUs (Intel Xeon).", "r²SCAN single point with band energies, 2 runs (6 atoms, 64 k-points): 6 s (bands at 19 k-points) and 8 s (bands at 60 k-points) on 4 vCPUs (Intel Xeon).", "Together these used 3.1 vCPU-minutes."]}}